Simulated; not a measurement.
{"formula": "Rb3Ag2NpBr9", "space_group": "P-3m1", "property": "refractive index and optical absorption", "method": {"name": "r²SCAN+rVV10 by independent particles, moved to HSE06's gap, without excitons, local fields, phonons or spin–orbit coupling", "program": "dft", "known_error": "We have no test on magnets, and in our tests on 54 other crystals with direct gaps over 1.2 eV, it missed the refractive index measured below the gap by 3% on average."}, "notes": ["Spin–orbit coupling, which is left out, splits a partly filled f shell, and may change the gap and this spectrum markedly.", "The onsets share the error of HSE06's gap. We have no test on such magnets, and in our tests on four magnetic dioxides of actinides HSE06 missed the measured gap by 0.3 eV on average.", "The remaining notes are on the crystal's structure and ground state.", "A partly filled 5f shell has several states in r²SCAN, and a calculation can end in one that is up to 0.1 eV per atom above the lowest, with another gap and another ranking of the magnetic orders.", "The ground state's moments on neptunium are the spins alone, without the orbital moments that spin–orbit coupling brings. The real moments on neptunium, and their order, may be quite different, or they may vanish.", "r²SCAN puts the filled 5f levels of neptunium too high and the empty ones too low, so the real gap may be much wider than r²SCAN's, as it was by 1.5 to 2 eV in our tests of three dioxides.", "r²SCAN+rVV10 can choose the wrong magnetic order, or give one to a crystal that really has none."], "caution": "Some of these results are doubtful; see the notes after them.", "structure": {"cell": {"a": 7.816, "c": 9.722}, "sites": [["Rb", "1a", 0, 0, 0], ["Rb", "2d", "1/3", "2/3", 0.2744], ["Ag", "2d", "1/3", "2/3", 0.8473], ["Np", "1b", 0, 0, 0.5], ["Br", "3e", 0.5, 0, 0], ["Br", "6i", 0.1662, 0.8338, 0.6646]], "relaxed_in": "r²SCAN+rVV10", "starting_structure": "a calculated one from the Alexandria database"}, "values": {"refractive_index_at_long_wavelengths": 2.1, "electronic_permittivity": 4.4, "refractive_index_at_589_nm": 1.79, "refractive_index_at_589_nm_by_polarisation": {"across c": 1.77, "along c": 1.82}, "birefringence_at_long_wavelengths": 0.06, "birefringence_at_589_nm": 0.053, "abbe_number": null, "onset_of_direct_absorption_at_1_per_μm_eV": 1.43, "onset_above_band_gap_eV": 0.09, "onset_of_direct_absorption_at_10_per_μm_eV": 1.5, "direct_absorption_at_589_nm_per_μm": 2.4, "efficiency_of_an_ideal_solar_cell_0.5_μm_thick_by_direct_absorption_percent": 29.8}, "ground_state": {"method": "r²SCAN+rVV10", "program": "dft", "energy_above_hull_meV_per_atom": 47, "magnetic_order": "antiferromagnetic"}, "notes_on_the_results": {"notes": ["Every transition is moved up by 0.77 eV, which makes the least direct gap 1.39 eV, as in HSE06. The band gap in HSE06 is 1.34 eV, and without phonons nothing is absorbed between the two.", "The transition across r²SCAN+rVV10's least direct gap is weak: its Kane energy 2|p|²/m is 0.05 eV, as a mean over polarisations (0.07 across c and 0.00 along c). That is summed over the 2 transitions within about 0.03 eV of the lowest. No transition at that point up to 3.0 eV higher has a mean Kane energy of 1 eV.", "The polarisations' onsets lie close together: their spread, from where one reaches 1 per μm to where all do, is 0.05 eV.", "Up to 8 eV, the mean ε₂, smoothed by 0.1 eV, has 6 peaks, of which the lowest in energy and the most prominent are 5.6 at 1.6 eV, 1.7 at 4.6 eV, 2.7 at 5.2 eV and 4.0 at 7.2 eV.", "Light of 589 nm lies above the direct gap, so the index there is the real part of a complex one, which we haven't tested and which can change fast with the wavelength. The mean index rises by 0.4968 from 656 to 486 nm, for an Abbe number of 1.6, which doesn't count, since the crystal absorbs at or near those wavelengths.", "Sunlight (AM1.5G) offers 35.0 mA/cm² above the band gap of 1.34 eV, of which a film 500 nm thick on a mirror, with no reflection at its front, absorbs 31.1 by direct transitions. With only the radiative loss of a perfect absorber with that gap, a film's efficiency would be 29.8%. That is as uncertain as the absorption near the edge.", "The shift exceeds the gap that it corrects, so the strength of the absorption near the edge is uncertain. Where that absorption is strong, the index is uncertain too, even at long wavelengths. In a magnet one shift for all transitions is crude, and those within an ion's own shell, which colour many such crystals, are missing. With Np, spin–orbit coupling could lower the edge by anything from almost nothing to about 1.2 eV, and no value from this spectrum is corrected for that. If p, d or f levels of Np form a band edge, spin–orbit coupling mixes them, which can brighten a weak or forbidden transition, though not one that parity forbids. r²SCAN+rVV10 misplaces the f levels of Np, so the transitions from or to them are unreliable.", "The order of its spins splits polarisations that the given structure makes alike, so the spread of the onsets is unsure, and the birefringence may owe something to that order.", "The remaining notes are on the crystal's structure and ground state.", "The ground state's band edges weren't searched for again with spin–orbit coupling, so its gap with that may be too wide."]}, "run_times": {"this_property": ["HSE06 single point with band energies, 2 runs (30 atoms, 9 k-points, bands at 7 k-points, spin-polarised): 16 to 19 min each on 32 vCPUs (Intel Xeon).", "PBEsol+U single point, 2 runs (30 atoms, 4 k-points, spin-polarised): 58 s to 14 min each on 4 vCPUs (Intel Xeon).", "PBEsol+U search for the lowest filling of the orbitals (30 atoms, 4 k-points, spin-polarised, light settings): 6.0 min on 4 vCPUs (Intel Xeon).", "r²SCAN+rVV10 single point with independent-particle optics, 2 runs (30 atoms, 72 k-points, spin-polarised): 5.1 min (1 k-point for the optics, 74 empty bands) and 4.2 h (199 empty bands, k·p interpolation between the k-points) on 16 vCPUs (Intel Xeon).", "Together these used 89 vCPU-hours."]}}